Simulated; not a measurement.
{"formula": "MgPdTeO6", "space_group": "P-31c", "property": "band gap under pressure", "method": {"name": "r²SCAN, from cells of slightly less and more volume with the shape and atoms relaxed, at 0 K", "program": "dft", "known_error": "In our tests of r²SCAN on nine mostly stiff crystals without moments, the gap's dE/d ln V was on average 1.0 eV from the measured one and its dE/dP 7 meV per GPa, though a soft crystal's error per GPa can be many times that."}, "notes": ["The slopes leave out spin–orbit coupling, which can change them.", "The remaining notes are on the crystal's structure and ground state.", "In our tests on compounds of Rh, Ir, Pd, Pt or Au with oxygen or a halogen, the gap in r²SCAN was typically 30 to 50% narrower than HSE06's, which may itself be too wide."], "caution": "Some of these results are doubtful; see the notes after them.", "structure": {"cell": {"a": 5.081, "c": 9.034}, "sites": [["Mg", "2b", 0, 0, 0], ["Pd", "2c", "1/3", "2/3", 0.25], ["Te", "2d", "2/3", "1/3", 0.25], ["O", "12i", 0.0089, 0.3551, 0.6326]], "relaxed_in": "r²SCAN", "starting_structure": "a calculated one from the Alexandria database"}, "values": {"gap_slope_with_pressure_meV_per_GPa": 8.0, "gap_slope_with_log_volume_eV": -0.98, "least_direct_gap_slope_with_log_volume_eV": -0.96, "hydrostatic_bulk_modulus_GPa": 122}, "ground_state": {"method": "r²SCAN", "program": "dft", "energy_above_hull_meV_per_atom": 0, "band_gap_eV": 2.08, "band_gap_with_spin_orbit_eV": 2.09, "magnetic_order": "none"}, "notes_on_the_results": {"notes": ["With 2% less and more volume (steps of 0.02 in ln V), and the shape and atoms relaxed, the pressure changes by +2.57 and −2.32 GPa, which is a bulk modulus of 122 GPa. Each 1% of volume changes a by 0.18% and c by 0.63%.", "The r²SCAN gap changes by +20 meV when squeezed and by −19 meV when stretched, so dE/d ln V is −0.98 eV and dE/dP is 8.0 meV per GPa.", "The least direct gap changes by +19 meV when squeezed and by −19 meV when stretched, so its dE/d ln V is −0.96 eV and its dE/dP is 7.8 meV per GPa.", "A slope of under 1 eV in the volume is within the method's error, so even its sign is unsure."]}, "run_times": {"this_property": ["r²SCAN relaxation in a fixed cell, 5 runs (18 atoms, 256 k-points): from 8 s (1 step) to 13 s (3 steps) on 16 vCPUs (AMD EPYC), summing to 48 s.", "r²SCAN single point with band energies, 3 runs (18 atoms, 48 k-points, bands at 29 k-points): 12 to 17 s each on 4 vCPUs (AMD EPYC), summing to 42 s.", "Together these used 16 vCPU-minutes."]}}